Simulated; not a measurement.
{"formula": "CeFe4P12", "space_group": "Im-3", "property": "the elastic constants, and the bulk, shear and Young's moduli, in a hybrid", "method": {"name": "small strains in a hybrid, starting from the crystal as relaxed in r²SCAN0", "program": "dft", "run_in": "r²SCAN0", "in_general": "The crystal is strained slightly along each independent direction, in the hybrid that relaxed it and its own magnetic order. Each cell's atoms are relaxed on a coarse k-mesh, and r²SCAN's change of stress on a fine one corrects for that, except in a magnetic or correlated insulator, or where a strain nearly closes r²SCAN's gap. The moduli are Hill's means at 0 K. The DFT code relaxes the crystal and each strained cell's atoms, and gives the stresses. Our own scripts combine them and fit the constants."}, "caution": "Some of these results are doubtful; see the notes after them.", "structure": {"cell": {"a": 7.736}, "sites": [["Ce", "2a", 0, 0, 0], ["Fe", "8c", 0.25, 0.25, 0.25], ["P", "24g", 0, 0.1489, 0.3544]], "relaxed_in": "r²SCAN0", "starting_structure": "a calculated one from the Materials Project"}, "values": {"bulk_modulus_in_GPa": null, "shear_modulus_in_GPa": null, "Young's_modulus_in_GPa": null}, "notes_on_the_results": {"notes": ["There are no reliable elastic constants in r²SCAN0. A strained cell lies 3.8 meV per atom lower than it would if its stress were linear in the strain, so the stresses give no reliable elastic constants. That can happen where a strain lets an open shell's orbitals or spins settle into another state, or where the crystal is near an instability.", "A linear fit to the stresses all the same gives, in GPa, C₁₁ = 370, C₁₂ = 47.3, C₄₄ = 119 (atoms relaxed under strains of about 1%). Hill's mean of those gives a bulk modulus of 155 GPa and a shear modulus of 134 GPa. These numbers may be far off, and don't count as results."]}, "run_times": {"this_calculation": ["r²SCAN relaxation in a fixed cell for the elastic constants, 6 runs (17 atoms, 6×6×6 k-mesh, spin-polarised): from 29 s (4 steps) to 2.8 min (5 steps) on 16 vCPUs (AMD EPYC), summing to 10 min.", "r²SCAN0 relaxation in a fixed cell for the elastic constants, 3 runs (17 atoms, 32 k-points, spin-polarised): from 4.2 min (2 steps) to 20 min (6 steps) on 16 vCPUs (AMD EPYC), summing to 37 min.", "r²SCAN single point for the elastic constants, 8 runs (17 atoms, spin-polarised): from 42 s to 93 s (both of those: 32 k-points) on 4 vCPUs (Intel Xeon), summing to 9.7 min.", "r²SCAN single point for the elastic constants, 4 runs (17 atoms, 6×6×6 k-mesh, spin-polarised): 45 s to 1.7 min each on 16 vCPUs, summing to 4.2 min.", "Together these used 14 vCPU-hours."]}}